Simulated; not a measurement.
{"formula": "Sc6GaS5", "space_group": "C2/m", "property": "plasma frequency and Fermi velocity", "method": {"name": "r²SCAN", "program": "The DFT code and BoltzTraP2 26.3.1", "known_error": "In our tests on 28 metals, its plasma frequencies missed the measured ones by 13% in the median and were mostly too high, most of all in the magnets Fe and FeSn, at 1.7 and 2.6 times the measured."}, "notes": ["BoltzTraP2 interpolated the bands from 744 irreducible k-points. The sums over the Fermi surface are at 300 K, without spin–orbit coupling. The plasma frequency is Drude's, unscreened. All electrons are taken to have one mean free path λ, which isn't calculated. Correlations that make electrons heavier are left out."], "values": {"plasma_frequency_eV": 4.19, "rms_fermi_velocity_1e5_m_per_s": 5.63, "resistivity_times_mean_free_path_1e-16_ohm_m2": 16.5, "lowest_plasma_frequency_eV": 4.0, "highest_plasma_frequency_eV": 4.38, "resistivity_times_mean_free_path_along_best_axis_1e-16_ohm_m2": 15.7, "resistivity_times_mean_free_path_along_worst_axis_1e-16_ohm_m2": 17.0}, "structure": {"cell": {"a": 6.459, "b": 11.164, "c": 6.45, "beta": 109.46}, "sites": [["Sc", "4i", 0.249, 0, 0.7521], ["Sc", "8j", 0.2513, 0.3338, 0.751], ["Ga", "2a", 0, 0, 0], ["S", "2d", 0, 0.5, 0.5], ["S", "4g", 0, 0.3336, 0], ["S", "4h", 0, 0.1673, 0.5]], "relaxed_in": "r²SCAN", "starting_structure": "a calculated one from the Alexandria database"}, "ground_state": {"method": "r²SCAN", "program": "dft", "energy_above_hull_meV_per_atom": 18, "magnetic_order": "none"}, "notes_on_the_results": {"notes": ["The plasma frequency is 4.38 eV at 5° from c, 4.18 at 5° from the normal to the bc plane and 4.00 along b, with a root mean square of 4.19. On their own k-mesh, these sums have 0.39 states per eV and atom at the Fermi level.", "The resistivity times λ is 15.7 × 10⁻¹⁶ Ω m² at 9° from c, 16.7 at 9° from the normal to the bc plane and 17.0 along b, with a harmonic mean of 16.5."]}, "run_times": {"this_property": ["r²SCAN single point with band energies, 5 runs (12 atoms, 6×6×6 k-mesh): from 11 s (bands at 100 k-points) to 19 s (bands at 320 k-points) on 16 vCPUs (Intel Xeon), summing to 83 s.", "BoltzTraP2, band interpolation and Boltzmann transport, 3 runs (12 atoms, 5 bands): from 5 s (100 irreducible k-points) to 5 s (744 irreducible k-points) on 4 vCPUs (Intel Xeon), summing to 15 s.", "Together these used 23 vCPU-minutes."]}}